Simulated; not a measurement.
{"formula": "CH4CsN3", "space_group": "Pnma", "property": "Seebeck coefficient against doping and temperature", "of": {"carriers": "electrons"}, "method": {"name": "Boltzmann equation at a constant relaxation time, on HSE06's bands with spin–orbit coupling, as our own script fitted them to its levels and r²SCAN's", "program": "The DFT code and BoltzTraP2 26.3.1", "known_error": "In our only tests with gaps over 1 eV in r²SCAN, on three oxides and TiCoSb, whose gaps reach 2.2 eV, it fell short of all 14 measured coefficients, typically by a third."}, "notes": ["BoltzTraP2 interpolated the bands from 368 k-points that symmetry leaves distinct, and misses further points near the edges by about 1 meV.", "Each mass is that of one parabolic band with as many electrons and the same conductivity or Seebeck coefficient.", "While one sign of carrier conducts, the coefficient depends on how the relaxation time changes with energy, and not on its length. The second set of values has scattering in proportion to the density of states, which in doped crystals missed measurements by more, nearly always falling short, and sometimes had the wrong sign.", "The highest power factor is sought among the dopings of 10¹⁷ to 10²¹ per cm³ that give the coefficient the carriers' own sign, and leave the Fermi level within 0.5 eV of the gap.", "Doping only moves the Fermi level in the static crystal's bands, which is crude at 10²¹ per cm³. Phonon drag and polarons are left out, and whether the crystal can be so doped or so heated isn't calculated.", "The remaining notes are on the crystal's structure and ground state.", "The gap in r²SCAN+rVV10 is typically 20 to 30% too narrow, by our tests."], "caution": "Some of these results are doubtful; see the notes after them.", "values": {"net_doping_per_cm3": [1e+18, 1e+19, 1e+20, 1e+21], "seebeck_coefficient_microvolt_per_K": {"300 K": [-699, -501, -303, -105], "600 K": [-746, -547, -348, -145], "900 K": [-766, -568, -368, -164]}, "seebeck_coefficient_with_scattering_by_density_of_states_microvolt_per_K": {"300 K": [-695, -497, -302, -126], "600 K": [-767, -569, -370, -172], "900 K": [-786, -587, -388, -182]}, "seebeck_coefficient_by_axis_microvolt_per_K": {"a": {"300 K": [-648, -450, -251, -55], "600 K": [-698, -499, -301, -103], "900 K": [-754, -556, -358, -179]}, "b": {"300 K": [-702, -503, -305, -107], "600 K": [-747, -549, -350, -147], "900 K": [-767, -568, -369, -164]}, "c": {"300 K": [-691, -493, -295, -89], "600 K": [-723, -524, -325, -114], "900 K": [-749, -551, -352, -151]}}, "conductivity_over_relaxation_time_1e18_per_ohm_m_s": {"300 K": [0.024, 0.24, 2.4, 23], "600 K": [0.023, 0.23, 2.3, 22], "900 K": [0.021, 0.21, 2.1, 21]}, "conductivity_over_relaxation_time_by_axis_1e18_per_ohm_m_s": {"a": {"300 K": [0.0031, 0.031, 0.29, 1.8], "600 K": [0.0019, 0.019, 0.18, 1.4], "900 K": [0.0015, 0.015, 0.15, 1.3]}, "b": {"300 K": [0.068, 0.68, 6.8, 67], "600 K": [0.065, 0.65, 6.5, 63], "900 K": [0.062, 0.62, 6.2, 60]}, "c": {"300 K": [0.0015, 0.015, 0.15, 1.4], "600 K": [0.0012, 0.012, 0.12, 1.1], "900 K": [0.0011, 0.011, 0.1, 0.93]}}, "fermi_level_above_the_conduction_band_bottom_eV": {"300 K": [-0.15, -0.09, -0.03, 0.06], "600 K": [-0.35, -0.23, -0.11, 0.04], "900 K": [-0.55, -0.37, -0.19, 0.02]}, "conductivity_mass_in_electron_masses": {"300 K": [1.2, 1.2, 1.2, 1.2], "600 K": [1.2, 1.2, 1.2, 1.3], "900 K": [1.3, 1.3, 1.3, 1.4]}, "seebeck_mass_in_electron_masses": {"300 K": [4.9, 4.9, 4.8, 3.8], "600 K": [3.5, 3.5, 3.5, 2.9], "900 K": [2.8, 2.7, 2.7, 2.3]}, "highest_power_factor_over_relaxation_time_1e10_W_per_m_K2_s": {"300 K": 32, "600 K": 49, "900 K": 57}, "doping_at_that_power_factor_per_cm3": {"300 K": 4e+20, "600 K": 7e+20, "900 K": 8e+20}, "seebeck_coefficient_at_that_power_factor_microvolt_per_K": {"300 K": -174, "600 K": -183, "900 K": -189}, "gap_of_these_bands_eV": 5.52}, "structure": {"cell": {"a": 7.042, "b": 7.17, "c": 7.748}, "sites": [["Cs", "4c", 0.0167, 0.25, 0.0787], ["C", "4c", 0.1225, 0.25, 0.6307], ["N", "4c", -0.0128, 0.25, 0.5026], ["N", "8d", 0.1805, 0.0813, 0.6834], ["H", "8d", 0.0598, 0.6277, 0.5501], ["H", "8d", 0.2162, 0.5997, 0.2742]], "relaxed_in": "r²SCAN+rVV10", "starting_structure": "a calculated one from the Materials Project"}, "ground_state": {"method": "r²SCAN+rVV10", "program": "dft", "energy_above_hull_meV_per_atom": 0, "magnetic_order": "none"}, "notes_on_the_results": {"notes": ["The bands are r²SCAN's, corrected by a fit to HSE06's own levels at 38 k-points. Near the edges the fit misses a point that is left out of it by about 2 meV, on average.", "The bands have a gap of 5.52 eV, against a gap of 4.76 eV in r²SCAN with spin–orbit coupling.", "Within 0.3 eV of their bottom, the conduction bands have minima at the zone-boundary point k = (0.5, 0, 0.5) (one valley, shared by 2 bands). Here k is in the reciprocal axes of the conventional cell. Valleys with a barrier of under 15 meV between them count as one.", "The values without an axis are for grains of all orientations side by side. It can conduct under 5% as well along a and along c as it does at best, so the coefficient there is of little use."]}, "run_times": {"this_property": ["r²SCAN single point (36 atoms, 36 k-points): 12 s on 4 vCPUs (AMD EPYC).", "r²SCAN single point (36 atoms, 96 k-points): 9 s on 16 vCPUs (AMD EPYC).", "r²SCAN single point with band energies, 3 runs (36 atoms, 36 k-points): from 6 s (bands at 26 k-points) to 9 s (bands at 35 k-points) on 16 vCPUs (AMD EPYC), summing to 23 s.", "r²SCAN+SOC single point with band energies, 9 runs (36 atoms, 36 k-points): from 17 s (bands at 8 k-points) to 73 s (bands at 79 k-points) on 16 vCPUs (AMD EPYC), summing to 6.8 min.", "Gaussian-process model of a hybrid's correction to the bands, 3 runs: 2 to 3 s each on 4 vCPUs (AMD EPYC), summing to 7 s.", "HSE06+SOC single point with band energies, 4 runs (36 atoms, 3×3×3 k-mesh, light settings): from 79 s (bands at 6 k-points) to 92 s (bands at 9 k-points) on 32 vCPUs (AMD EPYC), summing to 5.7 min.", "BoltzTraP2, band interpolation and Boltzmann transport (36 atoms, 19 bands, 368 irreducible k-points): 4 s on 4 vCPUs (AMD EPYC).", "BoltzTraP2, band interpolation and search for valleys (36 atoms, 19 bands, 368 irreducible k-points): 2 s on 4 vCPUs (AMD EPYC).", "Together these used 5.0 vCPU-hours."]}}